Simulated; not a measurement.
{"formula": "TiNi12Ga3", "space_group": "P4/mmm", "property": "plasma frequency and Fermi velocity", "method": {"name": "r²SCAN", "program": "The DFT code and BoltzTraP2 26.3.1", "known_error": "In our tests on 28 metals, its plasma frequencies missed the measured ones by 13% in the median and were mostly too high, most of all in the magnets Fe and FeSn, at 1.7 and 2.6 times the measured."}, "notes": ["BoltzTraP2 interpolated the bands from 300 irreducible k-points. The sums over the Fermi surface are at 300 K, without spin–orbit coupling. The plasma frequency is Drude's, unscreened. All electrons are taken to have one mean free path λ, which isn't calculated. Correlations that make electrons heavier are left out.", "These are the figures of the magnetic order that is given, and can change much with that order."], "caution": "The crystal's structure or ground state is in some doubt; see the notes after the results.", "values": {"plasma_frequency_eV": 2.74, "rms_fermi_velocity_1e5_m_per_s": 2.32, "resistivity_times_mean_free_path_1e-16_ohm_m2": 18.7, "lowest_plasma_frequency_eV": 2.22, "highest_plasma_frequency_eV": 2.96, "resistivity_times_mean_free_path_along_best_axis_1e-16_ohm_m2": 16.1, "resistivity_times_mean_free_path_along_worst_axis_1e-16_ohm_m2": 28.1, "spin_polarisation_of_current_percent": 5}, "structure": {"cell": {"a": 3.553, "c": 14.126}, "sites": [["Ti", "1a", 0, 0, 0], ["Ni", "1c", 0.5, 0.5, 0], ["Ni", "1d", 0.5, 0.5, 0.5], ["Ni", "2h", 0.5, 0.5, 0.251], ["Ni", "4i", 0, 0.5, 0.1265], ["Ni", "4i", 0, 0.5, 0.3753], ["Ga", "1b", 0, 0, 0.5], ["Ga", "2g", 0, 0, 0.2519]], "relaxed_in": "r²SCAN", "starting_structure": "a calculated one from the Alexandria database"}, "ground_state": {"method": "r²SCAN", "program": "dft", "energy_above_hull_meV_per_atom": 0, "magnetic_order": "ferromagnetic", "kind_of_order_is_decided_in_this_method": false}, "notes_on_the_results": {"notes": ["The plasma frequency is 2.96 eV in the ab plane and 2.22 along c, with a root mean square of 2.74.", "The resistivity times λ is 16.1 × 10⁻¹⁶ Ω m² in the ab plane and 28.1 along c, with a harmonic mean of 18.7.", "The mean plasma frequency is 1.98 eV for the majority spin and 1.89 eV for the minority spin, which add in squares. In these sums the two spins have 0.09 and 0.50 states per eV and atom, with root-mean-square velocities of 4.30 and 1.74 × 10⁵ m/s. With one relaxation time, the current's spin polarisation is 5%, in favour of the majority spin.", "The remaining notes are on the crystal's structure and ground state.", "The magnetic order is undecided, since the lowest states are too close to rank with confidence. DFT often gives a metal weak moments that the real one lacks, so this one's may not be real."]}, "run_times": {"this_property": ["r²SCAN single point with band energies, 7 runs (16 atoms, 1,352 k-points, spin-polarised): from 43 s (bands at 160 k-points) to 78 s (bands at 300 k-points) on 16 vCPUs, summing to 6.8 min.", "BoltzTraP2, band interpolation and Boltzmann transport, 3 runs (16 atoms, 30 bands): from 5 s (56 irreducible k-points) to 7 s (300 irreducible k-points) on 4 vCPUs (Intel Xeon), summing to 17 s.", "Together these used 1.8 vCPU-hours."]}}